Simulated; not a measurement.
{"formula": "Zn2InAsO6", "space_group": "C2/c", "property": "Seebeck coefficient against doping and temperature", "of": {"carriers": "electrons"}, "method": {"name": "Boltzmann equation at a constant relaxation time, on HSE06's bands with spin–orbit coupling, as our own script fitted them to its levels and r²SCAN's", "program": "The DFT code and BoltzTraP2 26.3.1", "known_error": "In our only tests with gaps over 1 eV in r²SCAN, on three oxides and TiCoSb, whose gaps reach 2.2 eV, it fell short of all 14 measured coefficients, typically by a third."}, "notes": ["BoltzTraP2 interpolated the bands from 178 k-points that symmetry leaves distinct, and misses further points near the edges by about 4 meV.", "Each mass is that of one parabolic band with as many electrons and the same conductivity or Seebeck coefficient.", "The values without an axis are for grains of all orientations side by side. In so low a symmetry the axes are the conductivity's principal ones, which are found anew at each doping and temperature.", "While one sign of carrier conducts, the coefficient depends on how the relaxation time changes with energy, and not on its length. The second set of values has scattering in proportion to the density of states, which in doped crystals missed measurements by more, nearly always falling short, and sometimes had the wrong sign.", "The highest power factor is sought among the dopings of 10¹⁷ to 10²¹ per cm³ that give the coefficient the carriers' own sign, and leave the Fermi level within 0.5 eV of the gap.", "Doping only moves the Fermi level in the static crystal's bands, which is crude at 10²¹ per cm³. Phonon drag and polarons are left out, and whether the crystal can be so doped or so heated isn't calculated.", "The remaining notes are on the crystal's structure and ground state.", "The gap of an oxide of Zn, Cd, In or tetravalent Sn in r²SCAN is often half the real one."], "caution": "Some of these results are doubtful; see the notes after them.", "values": {"net_doping_per_cm3": [1e+18, 1e+19, 1e+20, 1e+21], "seebeck_coefficient_microvolt_per_K": {"300 K": [-322, -142, -38, null], "600 K": [-411, -220, -74, null], "900 K": [-465, -271, -106, null]}, "seebeck_coefficient_with_scattering_by_density_of_states_microvolt_per_K": {"300 K": [-274, -104, -21, null], "600 K": [-362, -174, -44, null], "900 K": [-414, -221, -67, null]}, "seebeck_coefficient_by_axis_microvolt_per_K": {"best conducting": {"300 K": [-322, -142, -38, null], "600 K": [-412, -220, -75, null], "900 K": [-466, -271, -107, null]}, "second": {"300 K": [-322, -142, -38, null], "600 K": [-412, -220, -74, null], "900 K": [-466, -272, -106, null]}, "third": {"300 K": [-321, -141, -38, null], "600 K": [-411, -220, -74, null], "900 K": [-465, -270, -106, null]}}, "conductivity_over_relaxation_time_1e18_per_ohm_m_s": {"300 K": [0.11, 1.0, 9.4, null], "600 K": [0.1, 1.0, 9.2, null], "900 K": [0.099, 0.98, 9.1, null]}, "conductivity_over_relaxation_time_by_axis_1e18_per_ohm_m_s": {"best conducting": {"300 K": [0.11, 1.1, 9.7, null], "600 K": [0.11, 1.0, 9.6, null], "900 K": [0.1, 1.0, 9.4, null]}, "second": {"300 K": [0.11, 1.1, 9.7, null], "600 K": [0.11, 1.0, 9.6, null], "900 K": [0.1, 1.0, 9.4, null]}, "third": {"300 K": [0.099, 0.98, 8.7, null], "600 K": [0.096, 0.94, 8.6, null], "900 K": [0.092, 0.91, 8.4, null]}}, "fermi_level_above_the_conduction_band_bottom_eV": {"300 K": [-0.03, 0.05, 0.28, null], "600 K": [-0.12, 0.02, 0.27, null], "900 K": [-0.23, -0.03, 0.26, null]}, "conductivity_mass_in_electron_masses": {"300 K": [0.27, 0.27, 0.3, null], "600 K": [0.28, 0.28, 0.3, null], "900 K": [0.29, 0.29, 0.31, null]}, "seebeck_mass_in_electron_masses": {"300 K": [0.26, 0.26, 0.27, null], "600 K": [0.26, 0.27, 0.28, null], "900 K": [0.27, 0.27, 0.28, null]}, "highest_power_factor_over_relaxation_time_1e10_W_per_m_K2_s": {"300 K": 2.1, "600 K": 5.8, "900 K": 11}, "doping_at_that_power_factor_per_cm3": {"300 K": 1e+19, "600 K": 3e+19, "900 K": 6e+19}, "seebeck_coefficient_at_that_power_factor_microvolt_per_K": {"300 K": -129, "600 K": -132, "900 K": -134}, "gap_of_these_bands_eV": 3.22}, "structure": {"cell": {"a": 9.449, "b": 9.029, "c": 5.34, "beta": 97.03}, "sites": [["Zn", "8f", 0.1768, 0.0937, 0.2956], ["In", "4e", 0, 0.4096, 0.25], ["As", "4e", 0, 0.7735, 0.25], ["O", "8f", 0.1026, 0.2453, 0.0578], ["O", "8f", 0.1126, 0.3956, 0.6337], ["O", "8f", 0.1236, 0.0983, 0.6407]], "relaxed_in": "r²SCAN", "starting_structure": "a calculated one from the Alexandria database"}, "ground_state": {"method": "r²SCAN", "program": "dft", "energy_above_hull_meV_per_atom": 50, "magnetic_order": "none"}, "notes_on_the_results": {"notes": ["The bands are r²SCAN's, corrected by a fit to HSE06's own levels at 39 k-points. Near the edges the fit misses a point that is left out of it by about 7 meV, on average.", "The bands have a gap of 3.22 eV, against a gap of 2.04 eV in r²SCAN with spin–orbit coupling.", "Within 0.3 eV of their bottom, the conduction bands have minima at Γ (one valley).", "A null Seebeck coefficient at one doping is where the Fermi level would lie over 0.5 eV beyond the gap, which wasn't calculated."]}, "run_times": {"this_property": ["r²SCAN+SOC single point with band energies, 6 runs (20 atoms, 48 k-points): from 22 s (bands at 9 k-points) to 64 s (bands at 55 k-points) on 16 vCPUs (Intel Xeon), summing to 4.1 min.", "Gaussian-process model of a hybrid's correction to the bands, 3 runs: 1 to 3 s each on 4 vCPUs, summing to 6 s.", "HSE06+SOC single point with band energies, 3 runs (20 atoms, 16 k-points, light settings): from 1.7 min to 4.4 min (both of those: bands at 9 k-points) on 16 vCPUs, summing to 9.8 min.", "BoltzTraP2, band interpolation and Boltzmann transport (20 atoms, 13 bands, 178 irreducible k-points): 9 s on 4 vCPUs (AMD EPYC).", "BoltzTraP2, band interpolation and search for valleys (20 atoms, 13 bands, 178 irreducible k-points): 4 s on 4 vCPUs (AMD EPYC).", "Together these used 3.7 vCPU-hours."]}}